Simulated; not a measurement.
{"formula": "Y2(SO4)3", "space_group": "Pbcn", "property": "band gap", "method": {"name": "HSE06, without phonons or spin–orbit coupling, but for the values that name the coupling", "program": "dft"}, "values": {"band_gap_eV": 7.74, "gap_type": "direct", "valence_top_at": "Γ", "conduction_bottom_at": "Γ", "least_direct_gap_eV": 7.74, "band_gap_with_spin_orbit_eV": 7.74}, "structure": {"cell": {"a": 12.822, "b": 9.248, "c": 9.335}, "sites": [["Y", "8d", 0.1177, 0.2494, 0.037], ["S", "4c", 0, 0.9667, 0.25], ["S", "8d", 0.1459, 0.3943, 0.3871], ["O", "8d", 0.0413, 0.3377, 0.4203], ["O", "8d", 0.0574, 0.1255, 0.8512], ["O", "8d", 0.0751, 0.058, 0.1722], ["O", "8d", 0.1472, 0.4477, 0.9057], ["O", "8d", 0.1733, 0.3595, 0.2378], ["O", "8d", 0.222, 0.3279, 0.4853]], "relaxed_in": "r²SCAN", "starting_structure": "a calculated one from the Materials Project"}, "ground_state": {"method": "r²SCAN", "program": "dft", "energy_above_hull_meV_per_atom": 0, "band_gap_eV": 6.53, "magnetic_order": "none"}, "notes_on_the_results": {"notes": ["Spin–orbit coupling doesn't change the gap in r²SCAN on this structure, and so is taken not to change HSE06's."], "on_the_method": {"known_error": "In our tests on 19 crystals other than halides to which it gave over 6 eV, HSE06 missed the measured gap, mostly an edge of absorption, by 0.65 eV on average, and was usually too narrow."}}, "run_times": {"this_property": ["HSE06 single point with band energies (68 atoms, 4 k-points, bands at 4 k-points): 91 s on 32 vCPUs (Intel Xeon).", "r²SCAN+SOC single point with band energies (68 atoms, 8 k-points, with a search for the band edges over many further k-points): 72 s on 16 vCPUs (AMD EPYC).", "Together these used 68 vCPU-minutes.", "Of these, the runs added for a study of the band edges with spin–orbit coupling (methods run: r²SCAN+SOC) used 19 vCPU-minutes.", "A calculation may also rest on runs that weren't added for it."]}}